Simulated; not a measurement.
{"formula": "Ba2Cu(PO4)2", "space_group": "C2/m", "property": "lattice thermal conductivity", "of": {"temperature_K": 600}, "method": {"name": "the phonons' Boltzmann equation with three-phonon, four-phonon and isotope scattering but none by spins, and wave-like tunnelling between branches, on forces from r²SCAN", "program": "The DFT code, phono3py 4.13 and FourPhonon 1.3, with our own scripts for the force constants", "known_error": "In our test of r²SCAN near 300 K on 7 crystals with such strongly damped phonons, it was typically a factor of 1.4 from the measured value, and mostly too low. None of those was a metal or a magnet, or held hydrogen."}, "notes": ["The crystal is taken as perfectly ordered, and any mixing of its elements on one kind of site, as in a solid solution, would usually lower the conductivity, and greatly if their masses differ widely.", "The conductivity is a mean over directions, for the perfect lattice as it is at 0 K, whether or not that survives to this temperature.", "The force constants were fitted to the forces in 54 randomly displaced supercells, with Born charges found by perturbation theory with PBEsol+U, on the crystal as relaxed in that, with a U of 7 eV on Cu.", "The strongest bonds set the cubic forces' share, which says little of a loosely held atom.", "The carriers' medians are weighted by the heat that each mode carries, and that of the free path needn't be the product of the other two. These medians follow whichever modes still carry the heat, so more scattering can raise them.", "Branches are counted from the lowest at each wavevector.", "The phonons' mesh has 630 wavevectors, and a listed mode's share of the heat is that of all its equivalent wavevectors together. The modes nearest Γ also stand for the longer waves that the mesh misses, so their shares, and those of the lowest frequencies, depend on the mesh. The four-phonon rates are sampled at random, so the lifetime and share of a mode that is scattered mostly that way can be far off.", "Tunnelling between branches is in the conductivity, and is left out of the shares of the heat and of the medians.", "An element's sites are numbered in the order in which the structure lists them.", "The heat capacity and the diffusivity too are the vibrations' alone.", "Wavevectors q are in the reciprocal axes of the conventional cell.", "The remaining notes are on the crystal's structure and ground state.", "r²SCAN can choose the wrong magnetic order, or give one to a crystal that really has none."], "caution": "Some of these results are doubtful; see the notes after them.", "structure": {"cell": {"a": 12.2, "b": 5.142, "c": 6.896, "beta": 105.62}, "sites": [["Ba", "4i", 0.3262, 0, 0.2855], ["Cu", "2a", 0, 0, 0], ["P", "4i", 0.3673, 0, 0.7987], ["O", "4i", 0.2456, 0, 0.6581], ["O", "4i", 0.4539, 0, 0.6769], ["O", "8j", 0.1215, 0.2561, 0.0622]], "relaxed_in": "r²SCAN", "starting_structure": "a calculated one from the Open Quantum Materials Database"}, "values": {"conductivity_W_per_m_K": 1.6, "conductivity_by_axis_W_per_m_K": {"a": 1.6, "b": 1.9, "c": 1.3}, "isotopically_pure_conductivity_W_per_m_K": 1.6, "conductivity_in_100_nm_grains_W_per_m_K": 1.4, "conductivity_by_axis_within_one_100_nm_grain_W_per_m_K": {"a": 1.3, "b": 1.7, "c": 1.2}, "frequency_below_which_heat_is_carried_in_100_nm_grains_cm-1": {"50%": 58, "90%": 314}, "percent_of_heat_by_the_lowest_three_branches_in_100_nm_grains": 67, "lattice_thermal_diffusivity_mm2_per_s": 0.7, "isochoric_heat_capacity_MJ_per_m3_K": 2.29, "heat_carriers": {"median_free_path_nm": 8.4, "median_speed_km_per_s": 2.4, "median_lifetime_ps": 3.3, "percent_of_heat_capacity_that_carries_half_the_heat": 1.0}, "frequency_below_which_heat_is_carried_cm-1": {"50%": 50, "90%": 233}, "percent_of_heat_by_frequency_cm-1": {"0 to 100": 78, "100 to 200": 11, "200 to 300": 2, "300 to 400": 1, "400 to 500": 2, "500 to 600": 2, "over 600": 4}, "percent_of_heat_by_branch": {"1": 26, "2": 26, "3": 20, "4": 4, "5": 3, "6": 2, "7 to 39": 20}, "modes_that_carry_the_most_heat": [{"branch": 2, "at": "q = (1/5, 0, 0)", "equivalent_wavevectors": 2, "frequency_cm-1": 14, "speed_km_per_s": 2.5, "lifetime_ps": 78, "percent_of_heat": 3.5}, {"branch": 3, "at": "q = (1/5, 0, 0)", "equivalent_wavevectors": 2, "frequency_cm-1": 29, "speed_km_per_s": 5.1, "lifetime_ps": 16, "percent_of_heat": 3.0}, {"branch": 1, "at": "q = (1/5, 1/9, 0)", "equivalent_wavevectors": 4, "frequency_cm-1": 19, "speed_km_per_s": 2.2, "lifetime_ps": 30, "percent_of_heat": 2.2}, {"branch": 1, "at": "q = (0, 1/9, 0)", "equivalent_wavevectors": 2, "frequency_cm-1": 12, "speed_km_per_s": 1.7, "lifetime_ps": 70, "percent_of_heat": 2.0}, {"branch": 3, "at": "q = (0, 1/9, 0)", "equivalent_wavevectors": 2, "frequency_cm-1": 44, "speed_km_per_s": 5.3, "lifetime_ps": 6.8, "percent_of_heat": 1.9}, {"branch": 2, "at": "q = (0, 0, 1/7)", "equivalent_wavevectors": 2, "frequency_cm-1": 17, "speed_km_per_s": 2.4, "lifetime_ps": 29, "percent_of_heat": 1.6}, {"branch": 2, "at": "q = (1/5, 1/9, 0)", "equivalent_wavevectors": 4, "frequency_cm-1": 27, "speed_km_per_s": 3.0, "lifetime_ps": 11, "percent_of_heat": 1.6}, {"branch": 3, "at": "q = (1/5, 1/9, −1/7)", "equivalent_wavevectors": 4, "frequency_cm-1": 50, "speed_km_per_s": 4.6, "lifetime_ps": 4.8, "percent_of_heat": 1.5}], "heat_capacity_weighted_anharmonic_linewidth_percent_of_frequency": 5.5, "that_linewidth_without_four_phonon_scattering_percent": 3.7, "cubic_forces_at_classical_thermal_displacements_percent_of_harmonic": 21, "four_phonon_percent_of_heat_carrying_phonons_scattering": 25, "tunnelling_percent_of_conductivity": 19}, "ground_state": {"method": "r²SCAN", "program": "dft", "energy_above_hull_meV_per_atom": 0, "magnetic_order": "antiferromagnetic"}, "notes_on_the_results": {"notes": ["The forces are those of the antiferromagnetic state that was calculated, at 0 K. Its spins then have less symmetry than the crystal, so the fit averages the force constants over their domains, and misses the harmonic forces by 0.6%. Heat that the spins carry is left out, and so is their scattering of phonons. That scattering would lower the lattice's part, above all where the spins are disordered. In our test at 300 K, MnF₂, MnO and MnTe, and NiO and Fe₂O₃ with a U, came out at 0.7 to 1.4 times their measured conductivities, but Cr₂O₃ at 3.4 times.", "The conductivity would be 33% higher without four-phonon scattering, and 1% lower in the relaxation-time approximation.", "Our own correction for the longest sound waves, which phono3py's mesh samples poorly, gives 10% of the conductivity.", "The grains' walls are taken to scatter every phonon. The conductivity in grains includes 0.31 W/(m K) of tunnelling, which was calculated again with the walls' scattering added to the modes' widths. The values by axis within one grain include tunnelling.", "Tunnelling isn't calculated again for the mean values without four-phonon scattering and with one isotope of each element, but is held at 0.31 W/(m K).", "By the fitted force constants, the lowest optical mode at Γ is 71 cm⁻¹, moving the atoms mostly along b, with 60% of its kinetic energy on Ba and 32% on O (20% on O2); and the lowest mode of the waves that double the cell, at q = (0, 0, 1/2), is 41 cm⁻¹, moving the atoms mostly along b, with 51% of its kinetic energy on Ba, 23% on O (15% on O3), 15% on Cu and 11% on P. A mode can be low because its atoms are heavy, so these shares needn't show which atom is held most loosely.", "At 600 K its phonons are strongly damped. Heat then also shifts their frequencies, which is left out, and can change the value by a third or more.", "A separate calculation of its harmonic spectrum, by frozen waves, found no imaginary mode at its own wavevectors.", "The remaining notes are on the crystal's structure and ground state.", "The crystal's relaxation began in space group P-1 with 13 atoms in the primitive cell, and ended within 0.03 Å of the higher symmetry of space group C2/m.", "Without a U, the gap in r²SCAN of a compound with moments on an open d shell can be several times too narrow."]}, "run_times": {"this_property": ["Drawing of randomly displaced supercells: 3 s on 4 vCPUs (Intel Xeon).", "r²SCAN single point, 58 runs (spin-polarised): from 17 s (78 atoms, 6 k-points) to 3.8 min (130 atoms, 6 k-points) on 16 vCPUs, summing to 64 min.", "PBEsol+U single point, 3 runs (26 atoms, spin-polarised): from 11 s (24 k-points) to 36 s (108 k-points) on 16 vCPUs (Intel Xeon), summing to 61 s.", "PBEsol+U search for the lowest filling of the orbitals (26 atoms, 8 k-points, spin-polarised, light settings): 35 s on 4 vCPUs (Intel Xeon).", "PBEsol+U relaxation (26 atoms, 24 k-points, spin-polarised, 6 steps): 31 s on 16 vCPUs (Intel Xeon).", "PBEsol+U single point with band energies, 2 runs (26 atoms, 108 k-points, spin-polarised): 42 s (bands at 38 k-points) and 53 s (bands at 76 k-points) on 16 vCPUs (Intel Xeon).", "PBEsol+U DFPT permittivity and Born charges with their ground state (26 atoms, 48 k-points, further k-points of its own for the field's response, spin-polarised): 80 s on 16 vCPUs (Intel Xeon).", "phono3py and FourPhonon, phonon Boltzmann transport with three-phonon scattering and randomly sampled four-phonon processes, after a fit of force constants to given forces (13 atoms, 630 three-phonon q-points): 7.8 min on 16 vCPUs (AMD EPYC).", "Together these used 20 vCPU-hours."]}}